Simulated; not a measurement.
{"formula": "C7H8Cl3N4ORe", "space_group": "P-1", "property": "refractive index and optical absorption", "method": {"name": "r²SCAN+rVV10 by independent particles, moved to HSE06's gap, without excitons, local fields, phonons or spin–orbit coupling", "program": "dft", "known_error": "In our tests on three crystals of molecules or rare-gas atoms the refractive index was 6 to 9% too high, partly because their relaxed cells are denser than the measured ones."}, "notes": ["If p, d or f levels of Re form a band edge, spin–orbit coupling mixes them, which can brighten a weak or forbidden transition, though not one that parity forbids, and can shrink the spread between polarisations.", "The onsets rest on HSE06's gap, which is too narrow in such crystals, and leave out excitons, which lower a real edge and so take back much of that error, or reverse it. In our two tests, that gap lay 0.3 and 0.4 eV above the measured edge of absorption.", "Coordinates of k are in the reciprocal axes of the conventional cell."], "caution": "Some of these results are doubtful; see the notes after them.", "values": {"refractive_index_at_long_wavelengths": 1.86, "electronic_permittivity": 3.44, "refractive_index_at_589_nm": 1.92, "refractive_index_at_589_nm_by_polarisation": {"at 33° from a": 1.85, "at 43° from c": 1.92, "at 16° from b": 1.98}, "birefringence_at_long_wavelengths": 0.113, "birefringence_at_589_nm": 0.129, "abbe_number": null, "onset_of_direct_absorption_at_1_per_μm_eV": 2.6, "onset_above_band_gap_eV": 0.05, "onset_of_direct_absorption_at_10_per_μm_eV": 4.25, "direct_absorption_at_589_nm_per_μm": 0, "efficiency_of_an_ideal_solar_cell_0.5_μm_thick_by_direct_absorption_percent": 5.2}, "structure": {"cell": {"a": 6.733, "b": 7.399, "c": 12.209, "alpha": 104.14, "beta": 97.23, "gamma": 102.03}, "sites": [["Re", "2i", 0.1223, 0.1954, 0.2186], ["C", "2i", 0.058, 0.7643, 0.2468], ["C", "2i", 0.1925, 0.8795, 0.4591], ["C", "2i", 0.277, 0.1905, 0.4727], ["C", "2i", 0.2803, 0.0582, 0.5364], ["C", "2i", 0.3147, 0.3339, 0.8487], ["C", "2i", 0.32, 0.0671, 0.8985], ["C", "2i", 0.4421, 0.2477, 0.9056], ["O", "2i", 0.2795, 0.0825, 0.1484], ["N", "2i", 0.1302, 0.2068, 0.8087], ["N", "2i", 0.1295, 0.0431, 0.841], ["N", "2i", 0.1393, 0.9078, 0.3561], ["N", "2i", 0.1929, 0.0985, 0.3625], ["H", "2i", 0.0225, 0.6241, 0.263], ["H", "2i", 0.1719, 0.7687, 0.1908], ["H", "2i", 0.1653, 0.7362, 0.4694], ["H", "2i", 0.328, 0.3453, 0.4993], ["H", "2i", 0.3408, 0.0873, 0.6266], ["H", "2i", 0.3404, 0.4735, 0.833], ["H", "2i", 0.3565, 0.9506, 0.9286], ["H", "2i", 0.398, 0.6916, 0.0538], ["Cl", "2i", -0.0025, 0.6746, 0.9285], ["Cl", "2i", 0.1254, 0.6685, 0.6737], ["Cl", "2i", 0.3644, 0.4913, 0.311]], "relaxed_in": "r²SCAN+rVV10", "starting_structure": "a measured one from the Crystallography Open Database"}, "ground_state": {"method": "r²SCAN+rVV10", "program": "dft", "energy_above_hull_meV_per_atom": 279, "magnetic_order": "none"}, "notes_on_the_results": {"notes": ["Every transition is moved up by 1.18 eV, which makes the least direct gap 2.59 eV, as in HSE06. The band gap in HSE06 is 2.54 eV, and without phonons nothing is absorbed between the two.", "The transition across r²SCAN+rVV10's least direct gap, at a point near k = (0.08, −0.29, 0.4), is weak: its Kane energy 2|p|²/m is 0.01 eV, as a mean over polarisations. No transition at that point up to 3.0 eV higher has a mean Kane energy of 1 eV.", "Some polarisation reaches 1 per μm at 2.59 eV, but from 2.91 to 4.01 eV none does, and only at 4.13 eV do they all. The first polarisation lies at 46° from c and the last at 55° from c, 15° apart. In between, the strongest absorption falls back to 0.00 per μm, at 3.06 eV.", "Up to 10 eV, the mean ε₂, smoothed by 0.1 eV, has 5 peaks, of which the lowest in energy and the most prominent are 0.48 at 2.7 eV, 2.6 at 4.9 eV, 2.9 at 6.7 eV and 4.0 at 8.2 eV.", "The mean index rises by 0.1092 from 656 to 486 nm, for an Abbe number of 8.4, which doesn't count, since the crystal absorbs at or near those wavelengths.", "Sunlight (AM1.5G) offers 5.7 mA/cm² above the band gap of 2.54 eV, of which a film 500 nm thick on a mirror, with no reflection at its front, absorbs 2.5 by direct transitions. With only the radiative loss of a perfect absorber with that gap, a film's efficiency would be 5.2%.", "A weaker band lies below the main absorption, and the onset at 1 per μm may be either's.", "The remaining notes are on the crystal's structure and ground state.", "In our tests on crystals of molecules, so narrow a gap in r²SCAN+rVV10 was typically 25 to 40% narrower than HSE06's."]}, "run_times": {"this_property": ["HSE06 single point with band energies (48 atoms, 24 k-points, bands at 5 k-points): 48 s on 32 vCPUs (Intel Xeon).", "r²SCAN+rVV10 single point with independent-particle optics (48 atoms, 40 k-points, 20-point k-mesh for the optics, 237 bands, k·p interpolation between the k-points): 62 s on 16 vCPUs (Intel Xeon).", "r²SCAN+rVV10 single point with independent-particle optics (48 atoms, 40 k-points, 1 k-point for the optics, 69 empty bands): 42 s on 16 vCPUs (Intel Xeon).", "Together these used 53 vCPU-minutes."]}}